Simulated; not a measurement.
{"formula": "CdC4N2H4Cl2", "space_group": "C2/m", "property": "band gap", "method": {"name": "HSE06, without phonons or spin–orbit coupling, but for the values that name the coupling", "program": "dft", "known_error": "In our tests on 150 semiconductors to which it gave 1 to 4 eV, HSE06 missed the measured gap by 0.3 eV on average, and was up to about 1 eV too narrow in ionic ones."}, "notes": ["Coordinates of k are in the reciprocal axes of the conventional cell."], "values": {"band_gap_eV": 3.85, "gap_type": "indirect", "valence_top_at": "zone-boundary point k = (1, 0, 0)", "conduction_bottom_at": "zone-boundary point k = (1, 0, −0.5)", "least_direct_gap_eV": 4.13, "least_direct_gap_at": "zone-boundary point k = (1, 0, −0.5)", "band_gap_with_spin_orbit_eV": 3.85}, "structure": {"cell": {"a": 11.722, "b": 7.524, "c": 3.725, "beta": 94.37}, "sites": [["Cd", "2a", 0, 0, 0], ["C", "8j", 0.0912, 0.4078, 0.9104], ["N", "4g", 0, 0.3164, 0], ["H", "8j", 0.1647, 0.3332, 0.8348], ["Cl", "4i", 0.1578, 0, 0.537]], "relaxed_in": "r²SCAN+rVV10", "starting_structure": "a measured one from the Crystallography Open Database"}, "ground_state": {"method": "r²SCAN+rVV10", "program": "dft", "energy_above_hull_meV_per_atom": 196, "band_gap_eV": 2.82, "magnetic_order": "none"}, "notes_on_the_results": {"notes": ["Spin–orbit coupling doesn't change the gap in r²SCAN on this structure, and so is taken not to change HSE06's."]}, "run_times": {"this_property": ["HSE06 single point with band energies (13 atoms, 54 k-points, bands at 6 k-points): 14 s on 16 vCPUs (AMD EPYC).", "r²SCAN single point, 2 runs (13 atoms): 7 s (54 k-points) and 14 s (240 k-points) on 4 vCPUs (AMD EPYC).", "r²SCAN single point with band energies (13 atoms, 54 k-points, bands at 118 k-points): 6 s on 16 vCPUs (AMD EPYC).", "r²SCAN single point with band energies, 2 runs (13 atoms, 54 k-points): 6 s (bands at 35 k-points) and 6 s (bands at 15 k-points) on 4 vCPUs (AMD EPYC).", "r²SCAN+SOC single point with band energies (13 atoms, 54 k-points, with a search for the band edges over many further k-points): 8 s on 16 vCPUs (AMD EPYC).", "Together these used 9.7 vCPU-minutes.", "Of these, the runs added for a study of the band edges with spin–orbit coupling (methods run: r²SCAN, r²SCAN+SOC) used 5.9 vCPU-minutes.", "A calculation may also rest on runs that weren't added for it."]}}